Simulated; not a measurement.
{"material": "monolayer Bi₂Te₃ on Au(111)", "family": "contacts to monolayer semiconductors", "design": {"channel": "Bi2Te3", "contact": "Au", "face": null}, "system": "monolayer Bi₂Te₃ on Au(111)", "channel": "Bi₂Te₃", "contact": "Au", "contact_structure": "fcc", "contact_face": "(111)", "method": "One unstrained sheet on a slab of the contact, relaxed in r²SCAN+rVV10 by our DFT code, with 0.1 eV of Gaussian smearing, from a structure that the learned potential PET-MAD had chosen and relaxed. The Fermi level and the electrostatic potential are from r²SCAN+rVV10 single points in our DFT code. The work of separation is from r²SCAN+rVV10 single points on the whole and its two parts, in our DFT code. The free sheet's HSE06 band edges, from our DFT code, with spin–orbit shifts from HSE06 runs with and without the coupling in our DFT code, are placed by the electrostatic potential at the sheet's innermost atoms. The values are the cells' weighted mean. The check against measurements used spin–orbit shifts from r²SCAN+rVV10 in VASP, and wasn't repeated with the shifts that are used here.", "check_against_measurements": {"summary": "Against published spectra of 18 monolayers on clean conductors (such as those of Bruix et al.), hole barriers were 0.20 eV off (root mean square, and 0.64 at worst), and the change from one channel to another 0.13 eV off, while three monolayer transistors' electron barriers (Xing et al. and Liu et al.) were 0.16 to 0.63 eV under the calculated ones. The change from one contact to another is much less sure: in those spectra it was 0.23 eV off, no better than predicting no change (0.20), and in devices, mostly of thicker flakes that were calculated as one sheet, it was 0.34 eV off against 0.42, a gain that rests on one laboratory's series, with only 5 of 14 large calculated changes measured at half their size or more. One more measured contact gave no result, as its relaxation didn't settle. A later comparison, with one spectrum each of MoSSe, WSSe, PtTe₂, phosphorene, arsenene and PbI₂ (such as that of Sakano et al.), was worse: their hole barriers were 0.38 eV off (0.73 for phosphorene), and a change of channel 0.41 eV, against 0.73 for predicting none. Beyond those, only the dichalcogenides of Mo and W, PtSe₂, InSe and GaSe were compared. The other properties, the metallic compounds and most of the other contacts weren't.", "properties": {"electron barrier": {"bar": "missed, with an error of 0.23 eV in a change of contact in spectra, against 0.20 for predicting no change, though it met the bar in devices and, over all the spectra, for a change of channel", "least_change_taken_as_resolved": "0.45 eV"}, "hole barrier": {"bar": "missed, with an error of 0.23 eV in a change of contact in spectra, against 0.20 for predicting no change, though it met the bar in devices and, over all the spectra, for a change of channel", "least_change_taken_as_resolved": "0.45 eV"}}, "failed": {"a barrier's change between two contacts, against spectra": "an error in a change of 0.23 eV, against a bar of 0.40 and 0.20 for predicting no change, though it beat that against devices"}}, "limits": "This is an ideal, clean and static contact to an undoped sheet, unlike a metal that is evaporated straight onto one. The free sheet's edges are moved rigidly, which leaves out the contact's screening of the gap and the mixing of their states. Barriers read from transistors can be far lower. Only pure Fe, Co and Ni have spin, and no charge density wave is looked for, though a contact's free top layer can relax into one. The sheet can shift one thin slab's work function by up to about 0.3 eV.", "caution": "Some of these results are doubtful; see the notes after them.", "definitions": "The electron barrier is the sheet's conduction edge less the Fermi level, and the hole barrier the Fermi level less its valence edge. The spacing is between the two facing planes of atoms. The work of separation parts the two without letting either relax.", "free_sheet": {"structure": "quintuple layer", "lattice_A": [4.372, 4.372], "ionisation_energy_eV": 5.577, "electron_affinity_eV": 5.139}, "values": {"electron_barrier_eV": -0.745, "hole_barrier_eV": 1.183, "work_function_of_slab_underside_eV": 5.252, "vacuum_level_change_on_adding_sheet_eV": -0.778, "rigid_work_of_separation_J_per_m2": 0.772, "spacing_between_outer_planes_A": 2.633}, "cells": [{"contact_thickness": "4 planes", "contact_strains": [0.0054, 0.0054], "area_A2": 66.22, "weight": 0.5, "values": {"electron_barrier_eV": -0.77, "hole_barrier_eV": 1.208, "work_function_of_slab_underside_eV": 5.254, "vacuum_level_change_on_adding_sheet_eV": -0.802, "rigid_work_of_separation_J_per_m2": 0.761, "spacing_between_outer_planes_A": 2.627}, "largest_force_eV_per_A": 0.002, "structure_from_learned_potential": {"cell_A": [[8.744, 0.0, 0.0], [-4.372, 7.573, 0.0], [0.0, 0.0, 31.558]], "symbols": ["Bi", "Bi", "Te", "Te", "Te", "Bi", "Bi", "Te", "Te", "Te", "Bi", "Bi", "Te", "Te", "Te", "Bi", "Bi", "Te", "Te", "Te", "Au", "Au", "Au", "Au", "Au", "Au", "Au", "Au", "Au", "Au", "Au", "Au", "Au", "Au", "Au", "Au", "Au", "Au", "Au", "Au", "Au", "Au", "Au", "Au", "Au", "Au", "Au", "Au", "Au", "Au", "Au", "Au", "Au", "Au", "Au", "Au"], "positions_A": [[4.378, 2.539, 22.719], [4.378, 5.099, 18.725], [6.582, 3.814, 20.675], [4.376, 2.539, 17.061], [4.376, 5.049, 24.5], [2.183, 6.318, 22.815], [2.228, 8.823, 18.712], [4.377, 7.592, 20.784], [2.213, 6.339, 16.806], [2.172, 8.859, 24.502], [8.75, 2.548, 22.825], [8.751, 5.058, 18.516], [10.916, 3.814, 20.677], [8.744, 2.51, 16.802], [8.748, 5.067, 24.558], [6.575, 6.317, 22.813], [6.533, 8.825, 18.713], [8.748, 7.568, 20.673], [6.538, 6.336, 16.809], [6.579, 8.859, 24.501], [5.822, 0.018, 14.253], [4.378, 2.526, 14.27], [2.933, 0.019, 14.255], [2.927, 5.032, 14.254], [1.483, 2.534, 14.255], [0.006, 0.007, 14.227], [0.005, 5.053, 14.207], [7.272, 2.535, 14.254], [5.829, 5.034, 14.253], [2.915, 6.731, 11.845], [5.829, 1.683, 11.845], [0.0, 6.731, 11.845], [4.372, 4.207, 11.845], [2.915, 1.683, 11.845], [-2.915, 6.731, 11.845], [1.457, 4.207, 11.845], [0.0, 1.683, 11.845], [-1.457, 4.207, 11.845], [4.372, 5.89, 9.443], [7.287, 0.841, 9.443], [1.457, 5.89, 9.443], [5.829, 3.366, 9.443], [4.372, 0.841, 9.443], [-1.457, 5.89, 9.443], [2.915, 3.366, 9.443], [1.457, 0.841, 9.443], [0.0, 3.366, 9.443], [-2.915, 5.048, 7.0], [-4.372, 7.573, 7.0], [2.915, 5.048, 7.0], [-1.457, 2.524, 7.0], [5.829, 0.0, 7.0], [0.0, 5.048, 7.0], [4.372, 2.524, 7.0], [-1.457, 7.573, 7.0], [1.457, 2.524, 7.0]]}, "structure_after_dft": {"cell_A": [[8.744, 0.0, 0.0], [-4.372, 7.573, 0.0], [0.0, 0.0, 31.558]], "symbols": ["Bi", "Bi", "Te", "Te", "Te", "Bi", "Bi", "Te", "Te", "Te", "Bi", "Bi", "Te", "Te", "Te", "Bi", "Bi", "Te", "Te", "Te", "Au", "Au", "Au", "Au", "Au", "Au", "Au", "Au", "Au", "Au", "Au", "Au", "Au", "Au", "Au", "Au", "Au", "Au", "Au", "Au", "Au", "Au", "Au", "Au", "Au", "Au", "Au", "Au", "Au", "Au", "Au", "Au", "Au", "Au", "Au", "Au"], "positions_A": [[4.377, 2.537, 22.664], [4.376, 5.09, 18.636], [6.573, 3.805, 20.616], [4.377, 2.536, 16.956], [4.377, 5.049, 24.409], [2.188, 6.322, 22.715], [2.216, 8.832, 18.634], [4.377, 7.585, 20.678], [2.201, 6.328, 16.764], [2.18, 8.854, 24.409], [8.749, 2.541, 22.717], [8.749, 5.061, 18.502], [10.925, 3.805, 20.616], [8.748, 2.525, 16.763], [8.749, 5.062, 24.428], [6.566, 6.322, 22.716], [6.536, 8.832, 18.634], [8.749, 7.574, 20.616], [6.552, 6.328, 16.764], [6.574, 8.854, 24.409], [5.816, 0.01, 14.196], [4.372, 2.525, 14.198], [2.927, 0.011, 14.196], [2.916, 5.033, 14.196], [1.472, 2.53, 14.196], [-0.001, 0.0, 14.142], [-0.001, 5.048, 14.147], [7.271, 2.53, 14.197], [5.826, 5.033, 14.197], [2.915, 6.731, 11.838], [5.829, 1.683, 11.838], [0.0, 6.731, 11.838], [4.372, 4.207, 11.838], [2.915, 1.683, 11.838], [-2.915, 6.731, 11.838], [1.457, 4.207, 11.838], [0.0, 1.683, 11.838], [-1.457, 4.207, 11.838], [4.372, 5.89, 9.521], [7.287, 0.841, 9.521], [1.457, 5.89, 9.521], [5.829, 3.366, 9.521], [4.372, 0.841, 9.521], [-1.457, 5.89, 9.521], [2.915, 3.366, 9.521], [1.457, 0.841, 9.521], [0.0, 3.366, 9.521], [-2.915, 5.048, 7.158], [-4.372, 7.573, 7.158], [2.915, 5.048, 7.158], [-1.457, 2.524, 7.158], [5.829, 0.0, 7.158], [0.0, 5.048, 7.158], [4.372, 2.524, 7.158], [-1.457, 7.573, 7.158], [1.457, 2.524, 7.158]]}}, {"contact_thickness": "5 planes", "contact_strains": [0.0054, 0.0054], "area_A2": 66.22, "weight": 0.5, "values": {"electron_barrier_eV": -0.72, "hole_barrier_eV": 1.158, "work_function_of_slab_underside_eV": 5.25, "vacuum_level_change_on_adding_sheet_eV": -0.754, "rigid_work_of_separation_J_per_m2": 0.784, "spacing_between_outer_planes_A": 2.639}, "largest_force_eV_per_A": 0.008, "structure_from_learned_potential": {"cell_A": [[8.744, 0.0, 0.0], [-4.372, 7.573, 0.0], [0.0, 0.0, 33.969]], "symbols": ["Bi", "Bi", "Te", "Te", "Te", "Bi", "Bi", "Te", "Te", "Te", "Bi", "Bi", "Te", "Te", "Te", "Bi", "Bi", "Te", "Te", "Te", "Au", "Au", "Au", "Au", "Au", "Au", "Au", "Au", "Au", "Au", "Au", "Au", "Au", "Au", "Au", "Au", "Au", "Au", "Au", "Au", "Au", "Au", "Au", "Au", "Au", "Au", "Au", "Au", "Au", "Au", "Au", "Au", "Au", "Au", "Au", "Au", "Au", "Au", "Au", "Au", "Au", "Au", "Au", "Au", "Au"], "positions_A": [[4.382, 7.564, 25.129], [4.38, 10.132, 21.123], [6.582, 8.845, 23.082], [4.378, 7.57, 19.466], [4.378, 10.073, 26.912], [2.186, 11.344, 25.226], [2.23, 13.856, 21.124], [4.379, 12.619, 23.192], [2.212, 11.372, 19.216], [2.178, 13.888, 26.908], [8.754, 7.577, 25.223], [8.754, 10.09, 20.932], [10.921, 8.843, 23.084], [8.746, 7.543, 19.217], [8.751, 10.092, 26.969], [6.578, 11.344, 25.228], [6.534, 13.858, 21.124], [8.75, 12.596, 23.085], [6.542, 11.369, 19.22], [6.579, 13.889, 26.909], [5.855, 0.008, 16.662], [4.377, 2.526, 16.614], [2.901, 0.008, 16.661], [2.934, 5.066, 16.663], [1.458, 2.508, 16.66], [0.006, 0.002, 16.671], [0.006, 5.054, 16.634], [7.299, 2.508, 16.66], [5.822, 5.065, 16.662], [2.915, 6.731, 14.248], [5.829, 1.683, 14.248], [0.0, 6.731, 14.248], [4.372, 4.207, 14.248], [2.915, 1.683, 14.248], [-2.915, 6.731, 14.248], [1.457, 4.207, 14.248], [0.0, 1.683, 14.248], [-1.457, 4.207, 14.248], [4.372, 5.89, 11.851], [7.287, 0.841, 11.851], [1.457, 5.89, 11.851], [5.829, 3.366, 11.851], [4.372, 0.841, 11.851], [-1.457, 5.89, 11.851], [2.915, 3.366, 11.851], [1.457, 0.841, 11.851], [0.0, 3.366, 11.851], [-2.915, 5.048, 9.447], [-4.372, 7.573, 9.447], [2.915, 5.048, 9.447], [-1.457, 2.524, 9.447], [5.829, 0.0, 9.447], [0.0, 5.048, 9.447], [4.372, 2.524, 9.447], [-1.457, 7.573, 9.447], [1.457, 2.524, 9.447], [-1.457, 4.207, 7.0], [-2.915, 6.731, 7.0], [4.372, 4.207, 7.0], [0.0, 1.683, 7.0], [2.915, 6.731, 7.0], [1.457, 4.207, 7.0], [5.829, 1.683, 7.0], [0.0, 6.731, 7.0], [2.915, 1.683, 7.0]]}, "structure_after_dft": {"cell_A": [[8.744, 0.0, 0.0], [-4.372, 7.573, 0.0], [0.0, 0.0, 33.969]], "symbols": ["Bi", "Bi", "Te", "Te", "Te", "Bi", "Bi", "Te", "Te", "Te", "Bi", "Bi", "Te", "Te", "Te", "Bi", "Bi", "Te", "Te", "Te", "Au", "Au", "Au", "Au", "Au", "Au", "Au", "Au", "Au", "Au", "Au", "Au", "Au", "Au", "Au", "Au", "Au", "Au", "Au", "Au", "Au", "Au", "Au", "Au", "Au", "Au", "Au", "Au", "Au", "Au", "Au", "Au", "Au", "Au", "Au", "Au", "Au", "Au", "Au", "Au", "Au", "Au", "Au", "Au", "Au"], "positions_A": [[4.38, 7.569, 25.085], [4.379, 10.123, 21.037], [6.577, 8.838, 23.039], [4.379, 7.569, 19.359], [4.379, 10.079, 26.839], [2.189, 11.353, 25.135], [2.219, 13.865, 21.038], [4.379, 12.618, 23.096], [2.205, 11.363, 19.168], [2.181, 13.887, 26.839], [8.751, 7.574, 25.135], [8.752, 10.093, 20.906], [10.926, 8.838, 23.039], [8.751, 7.555, 19.168], [8.752, 10.093, 26.857], [6.57, 11.353, 25.136], [6.539, 13.865, 21.037], [8.751, 12.604, 23.039], [6.553, 11.363, 19.168], [6.578, 13.887, 26.839], [5.847, 0.006, 16.589], [4.373, 2.524, 16.535], [2.9, 0.006, 16.589], [2.928, 5.06, 16.589], [1.455, 2.508, 16.589], [0.001, -0.0, 16.59], [0.001, 5.048, 16.529], [7.291, 2.507, 16.589], [5.817, 5.06, 16.589], [2.915, 6.731, 14.202], [5.829, 1.683, 14.202], [0.0, 6.731, 14.202], [4.372, 4.207, 14.202], [2.915, 1.683, 14.202], [-2.915, 6.731, 14.202], [1.457, 4.207, 14.202], [0.0, 1.683, 14.202], [-1.457, 4.207, 14.202], [4.372, 5.89, 11.874], [7.287, 0.841, 11.874], [1.457, 5.89, 11.874], [5.829, 3.366, 11.874], [4.372, 0.841, 11.874], [-1.457, 5.89, 11.874], [2.915, 3.366, 11.874], [1.457, 0.841, 11.874], [0.0, 3.366, 11.874], [-2.915, 5.048, 9.542], [-4.372, 7.573, 9.542], [2.915, 5.048, 9.542], [-1.457, 2.524, 9.542], [5.829, 0.0, 9.542], [0.0, 5.048, 9.542], [4.372, 2.524, 9.542], [-1.457, 7.573, 9.542], [1.457, 2.524, 9.542], [-1.457, 4.207, 7.157], [-2.915, 6.731, 7.157], [4.372, 4.207, 7.157], [0.0, 1.683, 7.157], [2.915, 6.731, 7.157], [1.457, 4.207, 7.157], [5.829, 1.683, 7.157], [0.0, 6.731, 7.157], [2.915, 1.683, 7.157]]}}], "notes_on_the_results": {"notes": ["in the slab's own method the sheet's conduction edge lies at +0.04 eV from the Fermi level, so with 0.1 eV of smearing electrons enter that band and hold the Fermi level there; the electron barrier uses HSE06's edge with its spin–orbit shift, which lies at −0.79 eV from that one", "a negative electron barrier means that there is none, and its size is overstated, by up to 0.79 eV, since in the slab's own method, which has no spin–orbit coupling, that band begins to fill so much later", "some of the sheet's atoms lie about a bond's length from the contact's, so mixed states may lie in its gap"]}, "run_times": ["starting structure from the learned potential PET-MAD, 2 runs (56 to 65 atoms): 27 to 43 s each on 16 vCPUs (AMD EPYC, Intel Xeon).", "r²SCAN+rVV10 relaxation in our DFT code, 2 runs (56 to 65 atoms): 400 to 683 s each on 16 vCPUs (AMD EPYC).", "r²SCAN+rVV10 single point in our DFT code, 2 runs (56 to 65 atoms): 236 to 573 s each on 16 vCPUs (Intel Xeon).", "r²SCAN+rVV10 single points on the whole and its two parts in our DFT code, 2 runs (56 to 65 atoms): 175 to 332 s each on 16 vCPUs (AMD EPYC).", "HSE06 run on the free sheet of Bi₂Te₃ for its spin–orbit shifts, without the coupling, started from r²SCAN, in our DFT code (5 atoms): 61 s on 16 vCPUs (Intel Xeon).", "HSE06 run on the free sheet of Bi₂Te₃ for its spin–orbit shifts, with the coupling, started from r²SCAN, in our DFT code (5 atoms): 1,877 s on 16 vCPUs (Intel Xeon)."]}